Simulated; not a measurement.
{"material": "amorphous Sr₀.₈In₀.₂O₀.₆₇N₀.₂₉ on 4H-SiC", "family": "amorphous insulators on GaN and silicon carbide", "design": {"channel": "4H-SiC", "host": "Sr", "guest": "In", "share": 0.2, "nitrogen": 0.3}, "what": "one cell of amorphous Sr₀.₈In₀.₂O₀.₆₇N₀.₂₉", "formula": "In11Sr43N15O37", "method": "Quenched from the melt with the learned potential PET-MAD, which also gave the vibrations, and relaxed with its cell in r²SCAN (our DFT code). The gap with vibrations is from one snapshot, so its difference from the gap at rest is noisy. A gap is at Γ. It passes over one filled level for every 20 anions, and up to as many empty ones that are spread over fewer than ten atoms. The optical permittivity is from r²SCAN in VASP.", "check_against_measurements": {"summary": "Barriers for holes were compared with 18 photoemission values from three groups, mostly of simple oxides on GaN. A change of insulator within one group's values was 0.63 eV off, against 1.03 eV for predicting no change, but among the metal oxides alone it was hardly better than predicting no change. Barriers for electrons failed the same check (1.6 eV off, no better than no change), and oxynitrides, the interface's own dipole and the other properties are unchecked.", "properties": {"barrier for holes": {"bar": "missed, with an error in a change of 0.63 eV, where 0.5 was allowed and predicting no change gives 1.03", "least_change_taken_as_resolved": "0.65 eV"}}, "failed": {"barrier for electrons": "an error in a change of 1.63 eV, against a bar of 0.50 and 1.60 for predicting no change"}}, "known_limit": "Against 12 measured cases on GaN and SiC, ten of this method's conduction edges were within about 0.8 eV, as often high as low. MgO's was about 3 eV too low, and that of an oxide of Al and Ti 1.5 eV too high. So a change in the barrier for electrons between insulators was no better than predicting none.", "caveats": ["By our own rule, a cell is partly crystallised if its cations' strongest Bragg peak is over half a perfect crystal's. Glassy ones have 0.15 to 0.4 of it, and some lie between.", "The hybrid's gaps of these glasses can miss those of real films by about 2 eV either way. Silica's is 9.9 eV against a measured 8.9 (Afanas'ev and Stesmans, 2000), and MgO's barriers on GaN are 2.3 eV for holes and 0.1 for electrons, against a measured 1.2 and 2.8 (Supardan and colleagues, 2019)."], "quench_ps": 13.8, "partly_crystallised": false, "gap_ev": {"r2scan": 1.38, "hse06": 2.06, "dielectric_dependent_pbe0": 2.588, "dielectric_dependent_pbe0_with_vibrations": 2.296}, "cations": {"In": {"anions_around": 3.455, "median_bond_angstrom": 2.131}, "Sr": {"anions_around": 4.93, "median_bond_angstrom": 2.536}}, "largest_force_left_ev_angstrom": 0.056, "structure_from_learned_potential": {"lattice_angstrom": [[12.998, 0.0, 0.0], [0.0, 12.998, 0.0], [0.0, 0.0, 12.998]], "sites_fractional": [["Sr", 0.8588, 0.7517, 0.0558], ["Sr", 0.4505, 0.5697, 0.5124], ["In", 0.2839, 0.6118, 0.6854], ["Sr", 0.4808, 0.4985, 0.7917], ["O", 0.5505, 0.7102, 0.4479], ["Sr", 0.4844, 0.4567, 0.1265], ["Sr", 0.3575, 0.0032, 0.7208], ["Sr", 0.979, 0.6341, 0.6363], ["N", 0.1489, 0.1081, 0.6958], ["Sr", 0.8666, 0.1457, 0.3079], ["Sr", 0.2784, 0.2611, 0.7185], ["Sr", 0.4303, 0.2104, 0.2311], ["N", 0.7513, 0.9989, 0.3238], ["Sr", 0.0837, 0.51, 0.1251], ["N", 0.4726, 0.8122, 0.0004], ["O", 0.0381, 0.4047, 0.9693], ["Sr", 0.1573, 0.7882, 0.4761], ["O", 0.8788, 0.1857, 0.8802], ["O", 0.7688, 0.9579, 0.9319], ["Sr", 0.7099, 0.9909, 0.1222], ["Sr", 0.8976, 0.3807, 0.4571], ["In", 0.6054, 0.7261, 0.025], ["N", 0.1359, 0.6814, 0.2847], ["N", 0.3068, 0.4633, 0.402], ["O", 0.245, 0.9323, 0.4135], ["Sr", 0.8944, 0.5164, 0.9335], ["Sr", 0.3317, 0.7141, 0.0983], ["Sr", 0.0751, 0.939, 0.7326], ["O", 0.1923, 0.2768, 0.5338], ["In", 0.7156, 0.6272, 0.7588], ["In", 0.8065, 0.0624, 0.811], ["O", 0.5757, 0.619, 0.1457], ["O", 0.4894, 0.8793, 0.7618], ["N", 0.5809, 0.3121, 0.5005], ["N", 0.7557, 0.3933, 0.0045], ["O", 0.0902, 0.1179, 0.0015], ["In", 0.3958, 0.7951, 0.8581], ["Sr", 0.7161, 0.6439, 0.506], ["O", 0.9979, 0.8263, 0.9393], ["Sr", 0.6152, 0.7435, 0.2783], ["In", 0.0559, 0.181, 0.5835], ["Sr", 0.7417, 0.4995, 0.1721], ["O", 0.5132, 0.9018, 0.2791], ["O", 0.5755, 0.3492, 0.2351], ["In", 0.6688, 0.3425, 0.3713], ["In", 0.2355, 0.5783, 0.3367], ["O", 0.25, 0.8691, 0.8228], ["Sr", 0.8442, 0.8157, 0.8208], ["O", 0.0085, 0.5217, 0.4799], ["N", 0.3509, 0.4579, 0.6592], ["Sr", 0.4075, 0.8405, 0.426], ["Sr", 0.9418, 0.0178, 0.0215], ["O", 0.755, 0.7653, 0.6573], ["O", 0.9095, 0.5844, 0.127], ["O", 0.3977, 0.0647, 0.8825], ["Sr", 0.163, 0.4555, 0.5662], ["Sr", 0.7257, 0.286, 0.8399], ["O", 0.3193, 0.1047, 0.1141], ["Sr", 0.2017, 0.4774, 0.8878], ["O", 0.2917, 0.1698, 0.3406], ["N", 0.1314, 0.5789, 0.7314], ["Sr", 0.4413, 0.9627, 0.1197], ["Sr", 0.57, 0.9938, 0.8885], ["Sr", 0.5781, 0.1425, 0.6059], ["O", 0.8909, 0.9679, 0.7195], ["Sr", 0.5703, 0.804, 0.6232], ["Sr", 0.6803, 0.2419, 0.1226], ["N", 0.8274, 0.7434, 0.389], ["Sr", 0.3942, 0.3259, 0.5129], ["Sr", 0.0947, 0.7881, 0.1274], ["O", 0.8721, 0.6148, 0.7835], ["O", 0.7236, 0.683, 0.922], ["Sr", 0.0593, 0.2267, 0.8582], ["O", 0.2497, 0.2976, 0.8948], ["In", 0.6688, 0.4059, 0.6119], ["In", 0.6105, 0.9767, 0.3933], ["O", 0.7066, 0.8073, 0.1304], ["Sr", 0.8623, 0.8828, 0.5556], ["N", 0.583, 0.368, 0.9603], ["Sr", 0.2213, 0.0179, 0.2493], ["O", 0.5652, 0.1022, 0.0782], ["N", 0.5951, 0.5805, 0.6647], ["O", 0.3595, 0.3315, 0.1182], ["Sr", 0.1834, 0.3124, 0.3455], ["O", 0.1808, 0.6344, 0.0238], ["O", 0.744, 0.4703, 0.4719], ["Sr", 0.199, 0.2569, 0.076], ["O", 0.3552, 0.6399, 0.8354], ["O", 0.4008, 0.1675, 0.6248], ["O", 0.0773, 0.3369, 0.1995], ["N", 0.5231, 0.9702, 0.5228], ["Sr", 0.2394, 0.0068, 0.9686], ["O", 0.2525, 0.8782, 0.1178], ["N", 0.6551, 0.4166, 0.0126], ["In", 0.842, 0.8664, 0.2939], ["O", 0.6624, 0.1214, 0.7769], ["O", 0.9375, 0.8877, 0.168], ["Sr", 0.4236, 0.2219, 0.972], ["O", 0.8386, 0.1324, 0.1309], ["Sr", 0.9566, 0.6175, 0.33], ["N", 0.8074, 0.3294, 0.2831], ["Sr", 0.2808, 0.092, 0.5012], ["O", 0.3182, 0.706, 0.551], ["Sr", 0.9296, 0.2943, 0.0962], ["Sr", 0.1389, 0.7237, 0.8675], ["O", 0.0252, 0.8146, 0.6015]]}, "structure_after_r2scan": {"lattice_angstrom": [[12.804, 0.104, -0.531], [0.104, 12.968, 0.423], [-0.531, 0.423, 12.969]], "sites_fractional": [["Sr", 0.9144, 0.7481, 0.0651], ["Sr", 0.4756, 0.5545, 0.5152], ["In", 0.313, 0.6083, 0.6863], ["Sr", 0.4988, 0.4769, 0.7947], ["O", 0.5627, 0.7033, 0.4439], ["Sr", 0.4915, 0.4851, 0.0928], ["Sr", 0.3247, 0.0073, 0.7411], ["Sr", 0.9735, 0.6393, 0.6291], ["N", 0.1424, 0.109, 0.7246], ["Sr", 0.8898, 0.1359, 0.2987], ["Sr", 0.2786, 0.2676, 0.714], ["Sr", 0.3697, 0.3132, 0.2462], ["N", 0.771, 0.9858, 0.3298], ["Sr", 0.1267, 0.5082, 0.128], ["N", 0.4961, 0.8127, 0.0067], ["O", 0.0505, 0.3971, 0.9852], ["Sr", 0.1776, 0.7842, 0.5333], ["O", 0.8757, 0.183, 0.8709], ["O", 0.7589, 0.9594, 0.9296], ["Sr", 0.7058, 0.9811, 0.1167], ["Sr", 0.8765, 0.3616, 0.4783], ["In", 0.6372, 0.7259, 0.0284], ["N", 0.1458, 0.6745, 0.3849], ["N", 0.2579, 0.4399, 0.3567], ["O", 0.2421, 0.9222, 0.3899], ["Sr", 0.9095, 0.5196, 0.9554], ["Sr", 0.2967, 0.7465, 0.0551], ["Sr", 0.0183, 0.9635, 0.7327], ["O", 0.1588, 0.3021, 0.5564], ["In", 0.7351, 0.6168, 0.7631], ["In", 0.7846, 0.0688, 0.8072], ["O", 0.6241, 0.604, 0.1416], ["O", 0.4781, 0.888, 0.7549], ["N", 0.5515, 0.3164, 0.4944], ["N", 0.7673, 0.3909, 0.005], ["O", 0.0795, 0.1278, 0.9959], ["In", 0.4194, 0.7822, 0.8601], ["Sr", 0.7285, 0.6318, 0.5096], ["O", 0.9908, 0.8695, 0.9046], ["Sr", 0.6294, 0.728, 0.2738], ["In", 0.0779, 0.1585, 0.5753], ["Sr", 0.7681, 0.4805, 0.1826], ["O", 0.5336, 0.8934, 0.2602], ["O", 0.5485, 0.3541, 0.2223], ["In", 0.6443, 0.3364, 0.3676], ["In", 0.2716, 0.5987, 0.3173], ["O", 0.263, 0.8407, 0.8689], ["Sr", 0.8209, 0.8248, 0.8175], ["O", 0.9734, 0.5071, 0.4969], ["N", 0.3628, 0.456, 0.6486], ["Sr", 0.4109, 0.818, 0.3879], ["Sr", 0.9399, 0.0098, 0.0209], ["O", 0.7407, 0.7525, 0.6563], ["O", 0.9371, 0.5711, 0.143], ["O", 0.3761, 0.0608, 0.9052], ["Sr", 0.1628, 0.4927, 0.5305], ["Sr", 0.7208, 0.292, 0.8386], ["O", 0.331, 0.1559, 0.1307], ["Sr", 0.2221, 0.4838, 0.9013], ["O", 0.2833, 0.1926, 0.3631], ["N", 0.153, 0.6202, 0.6905], ["Sr", 0.4308, 0.9827, 0.1178], ["Sr", 0.5579, 0.9999, 0.8903], ["Sr", 0.5709, 0.136, 0.5995], ["O", 0.8323, 0.9816, 0.6945], ["Sr", 0.5474, 0.8061, 0.6142], ["Sr", 0.6658, 0.232, 0.1441], ["N", 0.8341, 0.7343, 0.3978], ["Sr", 0.3606, 0.3192, 0.5038], ["Sr", 0.1447, 0.8308, 0.2611], ["O", 0.8987, 0.6227, 0.7952], ["O", 0.7402, 0.6776, 0.9202], ["Sr", 0.0558, 0.2333, 0.8383], ["O", 0.2446, 0.2999, 0.8831], ["In", 0.6726, 0.3854, 0.5998], ["In", 0.6217, 0.9695, 0.3781], ["O", 0.7524, 0.796, 0.1387], ["Sr", 0.8397, 0.8805, 0.5395], ["N", 0.5882, 0.3758, 0.9564], ["Sr", 0.2032, 0.0775, 0.235], ["O", 0.5666, 0.0992, 0.0564], ["N", 0.6277, 0.5335, 0.6742], ["O", 0.3046, 0.4221, 0.0816], ["Sr", 0.1314, 0.2972, 0.3641], ["O", 0.1514, 0.6355, 0.9973], ["O", 0.7166, 0.4638, 0.4527], ["Sr", 0.1879, 0.2692, 0.0566], ["O", 0.3946, 0.6219, 0.8433], ["O", 0.3878, 0.1494, 0.6259], ["O", 0.0621, 0.2153, 0.2142], ["N", 0.523, 0.9724, 0.4929], ["Sr", 0.2075, 0.0, 0.9569], ["O", 0.2501, 0.907, 0.1253], ["N", 0.667, 0.402, 0.0203], ["In", 0.8504, 0.8505, 0.2854], ["O", 0.6382, 0.1382, 0.7805], ["O", 0.9682, 0.8804, 0.1832], ["Sr", 0.4195, 0.2169, 0.9804], ["O", 0.8261, 0.1226, 0.1218], ["Sr", 0.9684, 0.6129, 0.3424], ["N", 0.789, 0.3031, 0.3021], ["Sr", 0.3404, 0.0535, 0.4755], ["O", 0.3719, 0.7184, 0.5724], ["Sr", 0.9353, 0.2572, 0.0633], ["Sr", 0.1091, 0.7344, 0.8365], ["O", 0.0113, 0.8266, 0.6227]]}, "run_times": ["r²SCAN and HSE06 on the channel's crystal in our DFT code (8 atoms): 8 s on 16 vCPUs (Intel Xeon).", "melt, quench and vibrations of the glass with PET-MAD, 6 runs (106 atoms): 1,932 to 2,002 s each on 4 vCPUs (AMD EPYC).", "r²SCAN relaxation of the glass in our DFT code, 4 runs (106 atoms): 454 to 1,324 s each on 16 vCPUs (Intel Xeon).", "levels of the glass in our DFT code, once with HSE06 and twice with dielectric-dependent PBE0, 4 runs (106 atoms): 477 to 804 s each on 16 vCPUs (Intel Xeon).", "r²SCAN relaxation of the glass in our DFT code, with no result, 2 runs: 532 to 666 s each on 16 vCPUs (Intel Xeon).", "melt and quench of the insulator on the channel with PET-MAD, 10 runs (278 atoms): 475 to 4,343 s each on 16 vCPUs (AMD EPYC, Intel Xeon).", "r²SCAN relaxation of the stack in our DFT code, 10 runs (374 atoms): 410 to 1,245 s each on 16 vCPUs (Intel Xeon)."]}